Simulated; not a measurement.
{"formula": "Ni3Pt12Al", "space_group": "P4/mmm", "property": "altermagnetism and spin splitting", "method": {"name": "r²SCAN", "program": "dft", "known_error": "Its classing of a given order agreed with a second analysis for all 137 antiferromagnets in our tests, so it is as sure as the calculated order and structure."}, "notes": ["The values leave out spin–orbit coupling.", "The remaining notes are on the crystal's structure and ground state.", "r²SCAN can give a metal moments that are too large, or that the real one lacks, and can choose the wrong order."], "values": {"is_altermagnet": false, "largest_spin_moment_within_a_sphere_μB": 1.06}, "structure": {"cell": {"a": 3.864, "c": 15.425}, "sites": [["Ni", "1a", 0, 0, 0], ["Ni", "2g", 0, 0, 0.2475], ["Pt", "1c", 0.5, 0.5, 0], ["Pt", "1d", 0.5, 0.5, 0.5], ["Pt", "2h", 0.5, 0.5, 0.2491], ["Pt", "4i", 0, 0.5, 0.1242], ["Pt", "4i", 0, 0.5, 0.3739], ["Al", "1b", 0, 0, 0.5]], "relaxed_in": "r²SCAN", "starting_structure": "a calculated one from the Alexandria database"}, "ground_state": {"method": "r²SCAN", "program": "dft", "energy_above_hull_meV_per_atom": 22, "magnetic_order": "antiferromagnetic"}, "notes_on_the_results": {"notes": ["In the calculated order, spins are opposed in all of the Ni1–Ni2 pairs at 3.82 Å and in all of the Ni1–Ni1 pairs at 3.86 Å. An element's sites are numbered as they come in the structure. The real crystal's pattern can be another.", "It isn't an altermagnet, since a translation takes one spin's atoms to the other's, which makes the two spins' bands the same at every k-point. None of the orders that were searched is one."]}}